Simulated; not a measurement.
{"formula": "SbSeI", "space_group": "Pnma", "property": "the gap and the moments in HISS, a hybrid with two range separations", "method": {"name": "a middle-range hybrid, starting from the crystal as relaxed in r²SCAN+rVV10", "program": "dft", "run_in": "HISS", "in_general": "HISS has exact exchange only at middle range (Lucero et al., 2012). Spin–orbit coupling and zero-point motion are left out. Allowing for those, in our tests it usually beat HSE06 in main-group semiconductors above 1.5 eV (tetrahedral ones mostly within 0.3), copper and silver halides, and wide-gap ionic crystals, though there it stays too narrow. Narrower gaps were too wide, and transition-metal oxides' by up to 3 eV. The DFT code gives the levels and the moments, and our own scripts find the band edges among them.", "caveats": ["Spin–orbit coupling, which is left out, may narrow this gap. In our tests on 207 iodides, pooled over methods from PBE and r²SCAN to hybrids and G₀W₀, it took 0.2 eV off the gap in the median, and up to 0.5.", "The authors of HISS fitted its three parameters partly to the band gaps of a small set of solids, and this crystal may have been among them."]}, "notes": ["The DFT code calculated the crystal as relaxed in r²SCAN+rVV10, with no atom moved, in HISS, which has exact exchange only at middle range, on PBE: at most 36%, where two electrons are 0.8 Å apart, and none where they meet or are far apart."], "structure": {"cell": {"a": 8.835, "b": 4.141, "c": 10.497}, "sites": [["Sb", "4c", 0.1154, 0.25, 0.1293], ["Se", "4c", 0.3357, 0.25, 0.4537], ["I", "4c", 0.015, 0.25, 0.6741]], "relaxed_in": "r²SCAN+rVV10", "starting_structure": "a measured one from the Crystallography Open Database"}, "values": {"band_gap_by_HISS_in_eV": 2.24, "excess_of_the_least_direct_gap_over_the_band_gap_by_HISS_in_eV": 0.06}, "notes_on_the_results": {"notes": ["Band gap (HISS): 2.24 eV, indirect, from a point near k = (0, 0, 0.43) to a point near k = (0.37, 0, 0.43). At their nearest, the two edges' k-points lie 0.26 Å⁻¹ apart. The least direct gap is 2.30 eV, at a point near k = (0.27, 0, 0.36). Spin–orbit coupling, which is left out, may narrow this gap. In our tests on 207 iodides, pooled over methods from PBE and r²SCAN to hybrids and G₀W₀, it took 0.2 eV off the gap in the median, and up to 0.5. r²SCAN+rVV10's own gap is 1.62 eV, and its least direct gap is 1.67 eV. Here k is in the reciprocal axes of the conventional cell."]}, "run_times": {"this_calculation": ["HISS single point with band energies (12 atoms, 32 k-points, bands at 7 k-points): 3.1 min on 16 vCPUs (AMD EPYC)."]}}